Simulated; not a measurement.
{"formula": "C12H16CaK2N12O16", "space_group": "C2/m", "property": "surface energy and band edges", "of": {"face": "(1 1 0)", "termination": "2 H, with 2 O at 0.77 Å beneath it as cut"}, "method": {"name": "r²SCAN+rVV10 on a slab, with HSE06 for the band edges that are marked so", "program": "dft", "known_error": "In our tests on ten faces, ionisation energies were on average 0.4 eV off in HSE06 and 0.8 in r²SCAN, and up to 1.1 and 1.7 too low (MgO), and seven faces' affinities 0.3 and 0.4 eV off on average, and up to 0.9 and 1.2; the surface energy is untested."}, "notes": ["The band edges are the crystal's own, and leave out the face's states in the gap.", "The cut breaks 6.1 K–O (2.81 to 2.87 Å) bonds per nm², besides 6.1 H···O (1.72 to 1.73 Å) hydrogen bonds, for the two new faces together.", "The slab is bare and stoichiometric. A learned potential (PET-OMat) chose its cut and starting positions, from which r²SCAN+rVV10 relaxed it, with its middle held. A reconstruction may have been missed.", "The remaining notes are on the crystal's structure and ground state.", "The gap in r²SCAN+rVV10 is typically 20 to 30% too narrow, by our tests."], "structure": {"cell": {"a": 10.487, "b": 16.267, "c": 6.841, "beta": 97.97}, "sites": [["K", "4i", 0.3602, 0, 0.2213], ["Ca", "2a", 0, 0, 0], ["C", "4g", 0, 0.3208, 0], ["C", "4h", 0, 0.3141, 0.5], ["C", "8j", 0.1024, 0.1832, 0.5909], ["C", "8j", 0.1032, 0.1901, 0.0906], ["O", "4g", 0, 0.3962, 0], ["O", "4h", 0, 0.3894, 0.5], ["O", "4i", 0.1058, 0, 0.3318], ["O", "4i", 0.1923, 0, 0.8579], ["O", "8j", 0.1997, 0.1476, 0.676], ["O", "8j", 0.1999, 0.1538, 0.1748], ["N", "4g", 0, 0.1489, 0], ["N", "4h", 0, 0.1414, 0.5], ["N", "8j", 0.1009, 0.2681, 0.59], ["N", "8j", 0.1005, 0.2751, 0.0911], ["H", "8j", 0.0753, 0.0482, 0.398], ["H", "8j", 0.1787, 0.2986, 0.6681], ["H", "8j", 0.1776, 0.306, 0.1687], ["H", "8j", 0.2018, 0.0487, 0.7766]], "relaxed_in": "r²SCAN+rVV10", "starting_structure": "a measured one from the Crystallography Open Database", "slab": {"atoms": 177, "thickness_A": 26.3, "surface_cell": {"a": 6.84, "b": 9.68, "gamma": 85.7}}}, "values": {"surface_energy_J_per_m2": 0.3, "ionisation_energy_eV": 6.76, "electron_affinity_eV": 1.7, "ionisation_energy_hse06_eV": 7.49, "electron_affinity_hse06_eV": 1.29, "gap_at_face_eV": 4.79, "filled_surface_states_above_valence_top_eV": 0.28, "tensile_surface_stress_averaged_over_directions_N_per_m": 0.2, "outer_atoms_move_out_from_slab_middle_A": {"H": 0.04}}, "ground_state": {"method": "r²SCAN+rVV10", "program": "dft", "energy_above_hull_meV_per_atom": 6, "magnetic_order": "none"}, "run_times": {"this_property": ["The learned potential PET-OMat, first guess at the structure, which DFT may not use (59 atoms): 26 s on 4 vCPUs (AMD EPYC).", "The learned potential PET-OMat, screening and relaxations of candidate slabs, 5 runs: from 8 s (at most 128 atoms) to 21 min (at most 200 atoms, 8 faces) on 16 vCPUs (AMD EPYC), summing to 46 min.", "r²SCAN+rVV10 relaxation in a fixed cell, 6 runs (cell with vacuum): from 69 s (118 atoms, 4 k-points, 10 steps) to 5.2 min (295 atoms, 2 k-points, 10 steps) on 16 vCPUs (Intel Xeon), summing to 15 min.", "r²SCAN+rVV10 single point, 12 runs: from 10 s (59 atoms, 3×3×3 k-mesh) to 4.5 min (295 atoms, 6 k-points, cell with vacuum) on 16 vCPUs (Intel Xeon), summing to 13 min.", "r²SCAN+rVV10 single point with band energies, 5 runs: from 7 s (59 atoms, 12 k-points, bands at 1 k-point) to 8.1 min (295 atoms, 6 k-points, bands at 14 k-points, cell with vacuum) on 16 vCPUs (Intel Xeon), summing to 12 min.", "HSE06 single point with band energies (59 atoms, 12 k-points, bands at 3 k-points): 68 s on 16 vCPUs (Intel Xeon).", "HSE06 single point, 3 runs (cell with vacuum): from 91 s (118 atoms, 4 k-points) to 5.8 min (177 atoms, 2 k-points) on 16 vCPUs (Intel Xeon), summing to 11 min.", "Together these used 26 vCPU-hours.", "These runs were for 3 cuts of its faces together."]}}